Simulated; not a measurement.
{"formula": "Li2VO2F", "space_group": "C2/m", "property": "effective masses", "method": {"name": "r²SCAN+U without spin–orbit coupling or phonons, as the bare bands' conductivity masses, averaged over each edge's carriers at 300 K", "program": "The DFT code and BoltzTraP2 26.3.1"}, "notes": ["A carrier's mass is the harmonic mean over directions.", "The distance to the next band is the least at one k-point, among the states within 0.1 eV of the edge.", "The moments are held in their order, which a real crystal may have lost at 300 K. Another order, even of nearly the same energy, can halve or double a heavy mass.", "Values are capped at 50 mₑ. A heavier mass is only rough, and the interpolation's noise can make it far too light.", "These masses can depend strongly on the U, and with the same U two codes differed by a quarter in one of our tests. Real carriers in such a crystal may hop as small polarons, which are left out.", "The remaining notes are on the crystal's structure and ground state.", "In our tests on oxides, the gap in r²SCAN with a U missed measured ones by 0.5 eV on average, and was about as often too wide as too narrow.", "r²SCAN+U can choose the wrong magnetic order, or give one to a crystal that really has none.", "With a U, an order of the d orbitals can distort a crystal far more than it really does."], "caution": "Some of these results are doubtful; see the notes after them.", "structure": {"cell": {"a": 5.044, "b": 2.892, "c": 7.137, "beta": 90.6}, "sites": [["Li", "4i", 0.3323, 0, 0.3408], ["V", "2a", 0, 0, 0], ["O", "4i", 0.3382, 0, 0.8419], ["F", "2c", 0, 0, 0.5]], "relaxed_in": "r²SCAN+U (U = 1 eV on V)", "starting_structure": "a calculated one from the Materials Project"}, "values": {"electron_mass_mₑ": 4.4, "electron_masses_by_direction_mₑ": {"along a": 2.6, "along b": 3.7, "along c": 50}, "electron_density_of_states_mass_mₑ": 4.9, "effective_density_of_conduction_states_at_300_K_per_cm3": 2.7e+20, "distance_to_the_next_conduction_band_of_its_spin_eV": 0.98, "hole_mass_mₑ": 3.4, "hole_masses_by_direction_mₑ": {"along a": 1.7, "along b": 3.3, "along c": "over 50"}, "hole_density_of_states_mass_mₑ": 6.5, "effective_density_of_valence_states_at_300_K_per_cm3": 4.2e+20, "distance_to_the_next_valence_band_of_its_spin_eV": 0.15}, "ground_state": {"method": "r²SCAN+U", "program": "dft", "energy_above_hull_meV_per_atom": 4, "magnetic_order": "antiferromagnetic", "kind_of_order_is_decided_in_this_method": false}, "notes_on_the_results": {"notes": ["Holes: 1.71 mₑ along a, 3.34 along b and 330 along c, with a harmonic mean of 3.38. Their density-of-states mass, with all bands and valleys, is 6.49 mₑ. At the edge's own wavevector, the next band of its spin lies 0.32 eV lower. Among the states within 0.1 eV of the edge, that vertical distance falls to about 0.15 eV.", "The gap of these bands, 1.13 eV, is well under HSE06's, 2.54, but HSE06 can overstate the gaps of such compounds, so either may be the nearer.", "The magnetic cell is twice as large as the crystal's primitive cell. That folds the bands, so the next band can be the same one, brought from another wavevector.", "The remaining notes are on the crystal's structure and ground state.", "The crystal's structure is within 0.1 Å of space group P-3m1.", "The crystal's relaxation began in space group P-3m1 with 6 atoms in the primitive cell, and didn't keep that symmetry.", "The magnetic order is undecided, since the states that were compared may fill their orbitals differently."], "on_the_method": {"known_error": "We have no test on magnets or on bands as narrow as its electrons' and holes', whose masses depend strongly on the functional and the U, and whose real carriers often hop as small polarons."}}, "run_times": {"this_property": ["r²SCAN+U single point with band energies, 5 runs (12 atoms, 360 k-points, spin-polarised): from 9 s (bands at 136 k-points) to 17 s (bands at 269 k-points) on 16 vCPUs, summing to 67 s.", "BoltzTraP2, band interpolation and Boltzmann transport (12 atoms, 6 bands, 667 irreducible k-points): 10 s on 4 vCPUs (AMD EPYC).", "Together these used 19 vCPU-minutes."]}}